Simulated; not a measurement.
{"formula": "CoGa2Al", "space_group": "Cmcm", "property": "Bader charges", "method": {"name": "r²SCAN, with Bader's analysis of the density", "program": "our DFT code", "known_error": "In our tests on over 100 crystals, our DFT code's and VASP's mean charges of an element differed by 0.01 e in the median, and by about 0.3 e at most, in perchlorates, where our DFT code's match a calculation with all the electrons."}, "notes": ["A Bader charge is not an oxidation state: in a salt it's usually smaller, and in an alloy it also counts how the atoms share the space.", "Our own script averages the atoms' charges, and gives any maximum of the density on a bond between two like atoms of a non-metal or metalloid to those atoms.", "Electrons between the atoms, as in an electride, count as an atom's unless the density has a maximum there.", "The remaining notes are on the crystal's structure and ground state.", "r²SCAN puts the magnetic metals Cr, Fe and Co too low in energy beside many of their compounds, so one that has been made can seem unstable, most of all where that element is among its competing phases.", "r²SCAN can give a metal moments that are too large, or that the real one lacks, and can choose the wrong order."], "values": {"mean_charges_e": {"Co": -1.35, "Ga": -0.07, "Al": 1.49}, "mean_basin_volumes_Å3": {"Co": 16.7, "Ga": 15.0, "Al": 8.8}}, "structure": {"cell": {"a": 3.064, "b": 9.016, "c": 8.043}, "sites": [["Co", "4c", 0, 0.235, 0.25], ["Ga", "8f", 0, 0.3619, 0.5395], ["Al", "4c", 0, 0.9522, 0.25]], "relaxed_in": "r²SCAN", "starting_structure": "a calculated one from the Alexandria database"}, "ground_state": {"method": "r²SCAN", "program": "our DFT code", "energy_above_hull_meV_per_atom": 87, "magnetic_order": "antiferromagnetic"}, "run_times": {"this_property": ["Our DFT code, r²SCAN single point with Bader charges (8 atoms, 768 k-points, spin-polarised): 72 s on 16 vCPUs (AMD EPYC)."]}}